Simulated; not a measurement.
{"formula": "Ba3Pb2Cl10", "space_group": "R-3m", "property": "relaxed structure and formation energy", "method": {"name": "r²SCAN+rVV10", "program": "dft"}, "notes": ["A learned potential took the relaxation's first steps, and DFT finished it. No distortion of lower symmetry was looked for, except any that an order of spins or orbitals brings, so the crystal may be unstable against one.", "The values with spin–orbit coupling rest on a further run, with no atom moved. All the others leave it out. In our tests on four compounds of Pb, formation energies lay 0.12 eV per atom below measured enthalpies on average without the coupling, and 0.03 below with it.", "The hull is built from a list of measured and predicted phases of these elements, in the same method. Most of those were relaxed by a learned potential and then loosely by DFT, which in a few left the potential's cell as it was.", "Without spin–orbit coupling, which lowers free atoms of Tl, Pb, Bi and Po, the cohesive energy is too high.", "A label such as Ba1 counts that element's sites, in the structure's order.", "The formation energy is relative to bcc Ba, fcc Pb and Cl₂ molecules.", "Our list of phases has no other structure of this formula, so none was compared.", "Without spin–orbit coupling, the gap in r²SCAN+rVV10 of a halide of Tl or Pb is typically about 10% too narrow.", "With spin–orbit coupling a gap in r²SCAN+rVV10 is usually too narrow, so it needn't be nearer the real one than the gap without."], "values": {"formation_energy_eV_per_atom": -2.376, "energy_above_hull_meV_per_atom": 27, "cohesive_energy_eV_per_atom": 4.11, "band_gap_eV": 4.32, "gap_is_direct": false, "least_direct_gap_eV": 4.47, "density_g_per_cm3": 4.28, "volume_Å3_per_atom": 30.56, "magnetic_order": "none", "formation_energy_with_spin_orbit_eV_per_atom": -2.332, "band_gap_with_spin_orbit_eV": 3.37, "least_direct_gap_with_spin_orbit_eV": 3.5, "dimensions_of_bonding": 3, "is_polar": false, "nearest_neighbours_Å": {"Pb–Cl": 2.93, "Ba–Cl": 3.12}, "neighbours": {"Ba1 and Ba2": "8 Cl at 3.12 to 3.18 Å [BaCl₈ cube]", "Pb": "8 Cl (1 at 2.93, 1 at 2.99 and 6 at 3.07 Å) [PbCl₈ cube]", "Cl1 and Cl4": "4 Ba at 3.13 to 3.18 Å", "Cl2": "4 Pb (1 at 2.93 and 3 at 3.07 Å)", "Cl3": "1 Pb at 2.99 Å and 3 Ba at 3.12 Å", "Cl5": "3 Pb at 3.07 Å and 1 Ba at 3.16 Å"}, "lowest_mixture_of_other_formulas": [{"formula": "BaCl2", "space_group": "Pnma", "share_of_atoms": 0.6, "formation_energy_eV_per_atom": -3.03, "structure_is_from": "the Materials Project"}, {"formula": "PbCl2", "space_group": "Pnma", "share_of_atoms": 0.4, "formation_energy_eV_per_atom": -1.464, "structure_is_from": "the Materials Project"}], "energy_above_that_mixture_meV_per_atom": 27}, "structure": {"cell": {"a": 5.076, "c": 61.628}, "sites": [["Ba", "3a", 0, 0, 0], ["Ba", "6c", 0, 0, 0.4028], ["Pb", "6c", 0, 0, 0.1978], ["Cl", "6c", 0, 0, 0.0516], ["Cl", "6c", 0, 0, 0.1502], ["Cl", "6c", 0, 0, 0.2462], ["Cl", "6c", 0, 0, 0.3512], ["Cl", "6c", 0, 0, 0.4542]], "relaxed_in": "r²SCAN+rVV10", "before_relaxation": {"source": "a calculated one, made by putting other elements into a structure from the Materials Project or the Crystallography Open Database and relaxing it with the learned potential PET-OMat", "space_group": "R-3m", "cell": {"a": 5.143, "c": 62.774}, "sites": [["Ba", "3a", 0, 0, 0], ["Ba", "6c", 0, 0, 0.403], ["Pb", "6c", 0, 0, 0.1975], ["Cl", "6c", 0, 0, 0.0518], ["Cl", "6c", 0, 0, 0.1504], ["Cl", "6c", 0, 0, 0.2458], ["Cl", "6c", 0, 0, 0.3513], ["Cl", "6c", 0, 0, 0.4544]]}}, "notes_on_the_results": {"notes": ["Through its 8 Cl, Ba1 shares edges with 12 Ba. Through its 8 Cl, Ba2 shares edges with 9 Ba and 3 Pb. Through its 8 Cl, Pb shares edges with 3 Ba and 9 Pb.", "No moments survive from a start with parallel spins.", "The band gap is indirect, from the zone-boundary point k = (0.5, 0, 0.5) to a point near k = (0.25, 0, 1.5). The least direct gap lies at a point near k = (0, 0.37, 0.52). Here k is in the reciprocal axes of the conventional cell."], "on_the_method": {"known_error": "On compounds with a large volume per atom in our tests, it missed measured formation enthalpies by 0.06 eV per atom and volumes by 1.7% on average. Its competing phases and elements may have used any of our builds. Put on one zero, their energies agreed within 0.13 meV per atom in nine of ten, but about one magnetic run in fifty ended in another state."}}, "run_times": {"relaxation_and_ground_state": ["The learned potential PET-MAD, first guess at the structure, which DFT may not use (15 atoms): 12 s on 4 vCPUs (AMD EPYC).", "r²SCAN+rVV10 single point, 2 runs (15 atoms): 6 s (16 k-points) and 12 s (25 k-points, spin-polarised) on 4 vCPUs (AMD EPYC).", "r²SCAN+rVV10 relaxation, 2 runs (15 atoms): 9 s (25 k-points, 6 steps) and 9 s (121 k-points, 2 steps) on 16 vCPUs (AMD EPYC).", "r²SCAN+rVV10 single point with band energies, 2 runs (15 atoms, 25 k-points): 7 s (bands at 27 k-points) and 8 s (bands at 22 k-points) on 16 vCPUs (AMD EPYC).", "r²SCAN+rVV10+SOC single point with band energies, 2 runs (15 atoms, 16 k-points): 12 s (bands at 10 k-points) and 21 s (with a search for the band edges over many further k-points) on 16 vCPUs (AMD EPYC).", "Together these used 20 vCPU-minutes."]}}